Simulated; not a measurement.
{"material": "amorphous Sb₁₅Se₅₄S₃₁", "nominal_atomic_percent": {"S": 31.0, "Sb": 15.0, "Se": 54.0}, "how_its_cells_were_made": "A learned potential (a NEP) cooled 6 melts of about 100 atoms (starting temperature 1200 K) at 0.7 K/ps, under 0.3 GPa, and another, PET-MAD, annealed them. VASP, in r²SCAN+rVV10 without spin, then relaxed each glass's atoms and volume at 0 K. The melts were cooled under a load, which was chosen to bring six trial glasses near their measured densities. So fast a quench leaves more disorder than a real glass has, and the composition may really crystallise or unmix.", "cell": "Number 2 of 6. One cell's values scatter about the glass's.", "atoms_in_the_cell": {"S": 31, "Sb": 16, "Se": 55}, "structure": {"method": "A learned potential's quench, last relaxed in r²SCAN+rVV10 by our DFT code.", "cubic_cell_side_angstrom": 14.353, "positions_angstrom": {"S": [[6.47, 6.67, 4.34], [8.07, 13.32, 1.62], [12.47, 3.25, 7.72], [5.87, 4.8, 13.7], [4.74, 13.27, 0.1], [9.21, 6.2, 12.11], [12.62, 6.63, 9.61], [7.07, 12.05, 10.35], [1.25, 11.25, 4.61], [1.14, 5.59, 3.52], [13.96, 0.2, 4.43], [13.24, 4.65, 1.34], [4.16, 6.2, 8.31], [8.71, 1.1, 9.33], [4.98, 9.74, 8.63], [5.13, 4.28, 11.88], [7.74, 0.31, 4.52], [2.77, 8.64, 13.2], [1.72, 3.48, 13.23], [13.61, 2.59, 11.01], [6.43, 8.96, 11.84], [9.39, 1.45, 4.0], [12.8, 9.07, 6.88], [10.47, 3.51, 7.37], [1.88, 11.35, 8.16], [3.45, 11.72, 11.42], [12.66, 10.24, 10.47], [9.73, 8.63, 5.33], [4.26, 2.91, 7.26], [13.55, 2.13, 4.28], [2.58, 0.41, 9.47]], "Sb": [[10.91, 7.52, 7.23], [3.05, 9.93, 5.64], [10.13, 6.81, 3.73], [2.46, 10.96, 2.47], [11.75, 4.0, 12.02], [0.42, 5.83, 13.0], [2.21, 13.85, 11.75], [4.14, 12.06, 9.06], [11.47, 8.22, 11.32], [11.12, 10.18, 1.31], [0.57, 3.1, 2.26], [14.1, 7.47, 4.96], [8.87, 7.31, 14.17], [0.89, 13.61, 8.1], [14.34, 8.19, 8.78], [0.41, 10.35, 11.82]], "Se": [[11.68, 0.23, 12.26], [8.47, 3.27, 3.17], [11.67, 12.36, 8.42], [2.54, 2.26, 5.97], [12.86, 13.34, 2.84], [4.03, 0.68, 1.39], [11.82, 3.32, 0.23], [12.19, 11.61, 4.31], [6.84, 11.16, 12.24], [10.08, 2.02, 12.31], [9.66, 4.51, 9.2], [0.01, 11.74, 14.01], [13.44, 8.24, 13.18], [2.57, 14.29, 6.09], [6.4, 14.25, 13.41], [1.92, 0.12, 2.2], [12.67, 1.63, 9.25], [10.71, 13.79, 6.87], [6.36, 8.27, 13.89], [0.12, 0.94, 0.81], [12.08, 5.76, 5.21], [5.95, 5.56, 2.57], [6.25, 6.28, 9.13], [10.13, 13.28, 0.89], [7.34, 11.23, 1.42], [3.49, 7.8, 11.28], [1.6, 6.43, 10.71], [8.87, 10.08, 2.75], [10.17, 12.94, 12.85], [3.48, 4.18, 8.87], [0.37, 10.03, 1.27], [6.86, 10.43, 7.7], [2.94, 5.3, 4.8], [9.81, 11.45, 9.67], [7.68, 5.32, 5.75], [7.46, 7.09, 7.31], [2.43, 6.82, 0.06], [9.57, 9.15, 9.29], [7.89, 3.86, 13.92], [6.48, 10.23, 5.39], [4.38, 3.98, 3.54], [10.11, 12.35, 5.08], [7.45, 2.25, 1.24], [6.71, 1.34, 6.17], [4.79, 11.86, 5.23], [4.06, 2.34, 12.06], [7.09, 0.16, 8.15], [2.69, 3.83, 0.77], [0.89, 6.41, 7.02], [11.92, 7.82, 2.15], [14.26, 12.98, 11.02], [7.81, 3.1, 9.7], [9.83, 9.64, 13.41], [5.59, 0.65, 11.33], [3.34, 8.7, 3.31]]}}, "density": {"method": "The volume that VASP's r²SCAN+rVV10 gave after the learned potential's quench.", "known_error": "It was about 4% under the measured density in 32 chalcogenide glasses and films.", "g_per_cm3": 4.09}, "thermal_conductivity": {"method": "Calculated by the harmonic theory of Allen and Feldman, in r²SCAN+rVV10 without spin, by our plane-wave PAW DFT code. That relaxed the cell's atoms again at its volume, to 0.003 eV/Å, and found its force constants by perturbation theory, at 300 eV and Γ. They were interpolated to 4×4×4 wavevectors. The long-ranged forces of the Born charges are left out in this cell, where the filled and empty levels at that k-point, which may be a defect's, lie within 0.5 eV, and the levels there are smeared by 0.05 eV. A mode's diffusivity sums its couplings to the others by the heat flux, and we gave that sum's delta function a Gaussian's standard deviation of 0.39 meV, which is four spacings of the lower half of the modes. The modes have Bose–Einstein statistics, and the structure is frozen at every temperature. Anharmonicity, the long free paths of sound waves, any electrons' heat and a film's interfaces are left out.", "known_error": "It usually reads low, and it failed its check on changes. For about 35 chalcogenide glasses and films at room temperature, it gave a median of about 0.75 of the measured value, and 0.6 to 1.15 for eight in ten. Most bulk selenides read about 0.7, as did Ge₂Sb₂Te₅, the best-measured film, while one laboratory's films and two Te-rich glasses mostly read high. It followed the changes among bulk Ge–Ga–Se glasses, but among like tellurides it did worse than assuming none. Other temperatures are unchecked, and many such glasses soften or crystallise below 600 K.", "at_300_k_w_per_m_k": 0.14, "along_x_y_and_z_at_300_k_w_per_m_k": [0.126, 0.129, 0.165], "by_temperature_w_per_m_k": {"100 K": 0.13, "150 K": 0.136, "200 K": 0.138, "250 K": 0.139, "300 K": 0.14, "400 K": 0.14, "500 K": 0.141, "600 K": 0.141}}, "run_times": ["r²SCAN+rVV10 relaxation, perturbation theory and Allen–Feldman sums in our DFT code (102 atoms): 717 s on 16 vCPUs (AMD EPYC)."]}